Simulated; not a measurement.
{"formula": "NaZrS2", "space_group": "R-3m", "property": "electric field gradients and quadrupole couplings", "method": {"name": "r²SCAN", "program": "dft", "known_error": "In our tests on 74 crystals, 83 quadrupole couplings of various elements lay typically 10% from the measured ones, and within 25% four times in five, though small ones can be far off."}, "notes": ["The gradients are for atoms at rest. Vzz is the tensor's principal value of largest size. A coupling is the size of eQVzz/h, for the isotope's tabulated quadrupole moment Q (Stone, IAEA, INDC(NDS)-0833, 2021)."], "caution": "Some of these results are doubtful; see the notes after them.", "values": {"sites": {"Na": {"Vzz_1e21_V_per_m2": -0.35, "asymmetry": 0.0, "Vzz_axis": "along c", "isotope": "23Na", "quadrupole_coupling_size_MHz": 0.872, "highest_NQR_line_MHz": 0.436}, "Zr": {"Vzz_1e21_V_per_m2": -2.22, "asymmetry": 0.0, "isotope": "91Zr", "quadrupole_coupling_size_MHz": 9.45, "highest_NQR_line_MHz": 2.84}, "S": {"Vzz_1e21_V_per_m2": 0.14, "asymmetry": 0.0, "isotope": "33S", "quadrupole_coupling_size_MHz": 0.235, "highest_NQR_line_MHz": 0.118}}}, "structure": {"cell": {"a": 3.676, "c": 20.308}, "sites": [["Na", "3a", 0, 0, 0], ["Zr", "3b", 0, 0, 0.5], ["S", "6c", 0, 0, 0.2421]], "relaxed_in": "r²SCAN", "starting_structure": "a calculated one from the Materials Cloud three-dimensional crystals database, as copied in the data set Massive Atomic Diversity"}, "ground_state": {"method": "r²SCAN", "program": "dft", "energy_above_hull_meV_per_atom": 9, "magnetic_order": "none"}, "notes_on_the_results": {"notes": ["At Zr and S, a coarser mesh of k-points may change the gradient by up to a quarter, or by 0.04 × 10²¹ V/m² where it is small.", "The remaining notes are on the crystal's structure and ground state.", "Learned potentials relaxed some other structures of this formula and put them higher, and DFT didn't calculate them, so one may still be lower."]}, "run_times": {"this_property": ["r²SCAN single point with electric field gradients (4 atoms, 13,500 k-points): 13 s on 16 vCPUs (AMD EPYC).", "r²SCAN single point with electric field gradients (4 atoms, 5,324 k-points): 20 s on 4 vCPUs (AMD EPYC).", "Together these used 4.8 vCPU-minutes."]}}